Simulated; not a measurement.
{"formula": "KHgI3·H2O", "space_group": "Pna2_1", "property": "Bader charges", "method": {"name": "r²SCAN+rVV10, with Bader's analysis of the density", "program": "our DFT code", "known_error": "In our tests on over 100 crystals, our DFT code's and VASP's mean charges of an element differed by 0.01 e in the median, and by about 0.3 e at most, in perchlorates, where our DFT code's match a calculation with all the electrons."}, "notes": ["Sites are numbered by element in the order of the structure's list, and are given only where an element's atoms differ by 0.05 e or more.", "A Bader charge is not an oxidation state: in a salt it's usually smaller, and in an alloy it also counts how the atoms share the space.", "Our own script averages the atoms' charges, and gives any maximum of the density on a bond between two like atoms of a non-metal or metalloid to those atoms.", "The values leave out spin–orbit coupling.", "The remaining notes are on the crystal's structure and ground state.", "The gap in r²SCAN+rVV10 is typically 20 to 30% too narrow, by our tests.", "With spin–orbit coupling a gap in r²SCAN+rVV10 is usually too narrow, so it needn't be nearer the real one than the gap without."], "caution": "The crystal's structure or ground state is in some doubt; see the notes after the results.", "structure": {"cell": {"a": 8.589, "b": 9.114, "c": 11.512}, "sites": [["K", "4a", 0.0432, 0.1683, 0], ["Hg", "4a", 0.2409, 0.693, 0.1508], ["O", "4a", 0.1488, 0.5906, 0.5142], ["H", "4a", 0.1334, 0.5498, 0.5913], ["H", "4a", 0.1179, 0.5118, 0.4625], ["I", "4a", 0.0044, 0.7763, 0.9886], ["I", "4a", 0.2284, 0.4256, 0.8044], ["I", "4a", 0.2389, 0.4031, 0.2121]], "relaxed_in": "r²SCAN+rVV10", "starting_structure": "a calculated one from the Materials Project"}, "values": {"mean_charges_e": {"K": 0.86, "Hg": 0.42, "O": -1.23, "H": 0.59, "I": -0.41}, "charges_of_unlike_sites_e": {"I1": -0.35, "I2": -0.45, "I3": -0.42}, "mean_basin_volumes_Å3": {"K": 22.4, "Hg": 27.4, "O": 19.8, "H": 2.8, "I": 50.0}}, "ground_state": {"method": "r²SCAN+rVV10", "program": "our DFT code", "energy_above_hull_meV_per_atom": 0, "magnetic_order": "none"}, "notes_on_the_results": {"notes": ["The remaining notes are on the crystal's structure and ground state.", "The ground state's band edges weren't searched for again with spin–orbit coupling, so its gap with that may be too wide."]}, "run_times": {"this_property": ["Our DFT code, r²SCAN+rVV10 single point with Bader charges (32 atoms, 54 k-points): 48 s on 16 vCPUs (AMD EPYC)."]}}